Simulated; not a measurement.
{"material": "amorphous Ti₃₇Hf₃₂Al₃₁ oxide", "family": "amorphous high-κ oxides", "design": {"base": "Hf", "second": "Ti", "second_percent": 37, "third": "Al", "third_percent": 31, "fourth": null, "fourth_percent": 0, "nitrogen": 0}, "nominal_atomic_percent": {"Al": 10.9, "Hf": 11.25, "O": 64.85, "Ti": 13.01}, "method": "One cell of this glass, which learned potentials quenched from the melt and DFT then relaxed. One cell's values scatter about the glass's. Springs kept the hot anions from pairing. So fast a quench leaves more disorder than a real glass has, and the composition may really crystallise or unmix. VASP then calculated the cells in r²SCAN+rVV10 at one k-point, without spin. A cell counts as relaxed if no force is over 0.15 eV/Å. A learned potential proposes how the ions follow a strain or a field, and directions in which it slides are pinned. That can leave one cell's modulus a fifth too high. The moduli are Voigt's averages, an upper bound. Neighbours are counted within 1.32 times the cation's usual distance to its three nearest anions, and their means are over the cations. The mean bond length averages each kind of bond's median. The formation energy is from the elements' crystals and molecules, whose runs had their own cutoff and k-meshes, with no correction. The electrons' responses are plain r²SCAN's. The spectrum is of independent electrons on a finer mesh, with the empty bands raised by HSE06's shift. Tauc's line is fitted where α is 30,000 to 200,000 per cm, and no gap is given where it ends well below the cells' lowest transitions. The index is at 633 nm, from ε∞ in a finite field, with that spectrum's dispersion.", "check_against_measurements": {"summary": "Against measurements on dense films and bulk glasses of oxides and oxynitrides, this method's mean error, and its root-mean-square error in a change, were: density 1% low and 5% (45 cases); Young's modulus 18% low and 21% (29 cases); index 1% high and 3% (34 cases); dielectric constant κ 3% low and 37% (76 cases); Tauc gap 13% low and 23% (31 cases, and 1 with no value). Over amorphous materials of all sorts, they were 1% high and 2% for 50 bond lengths, and 1% high and 13% for 53 coordination numbers. No formation energy or thermal conductivity was compared.", "properties": {"density": {"bar": "met", "least_change_taken_as_resolved": "12%"}, "Young's modulus": {"bar": "missed, with an error in a change of 21% (23% among films), against a bar of 11% and 64% for predicting no change", "least_change_taken_as_resolved": "26%"}, "refractive index": {"bar": "missed, with an error in a change of 4.1% among films, against a bar of 3.5% and 19% for predicting no change", "least_change_taken_as_resolved": "7%"}, "dielectric constant κ": {"bar": "missed, with an error in a change of 37% (45% among films), against a bar of 15% and 90% for predicting no change", "least_change_taken_as_resolved": "57%"}, "Tauc gap": {"bar": "missed, with an error in a change of 23%, against a bar of 9% and 39% for predicting no change", "least_change_taken_as_resolved": "26%"}, "mean bond length": {"bar": "missed, with an error in a change of 2.7% among films, against a bar of 2% and 22% for predicting no change", "least_change_taken_as_resolved": "4%"}, "mean coordination number": {"bar": "missed, with an error in a change of 13% (15% among films), against a bar of 10% and 69% for predicting no change", "least_change_taken_as_resolved": "17%"}}}, "atoms_in_the_cell": {"Al": 12, "Hf": 11, "O": 66, "Ti": 13}, "density_g_per_cm3": 5.467, "youngs_modulus_gpa": 115.329, "mean_coordination": 5.5, "mean_bond_length_angstrom": 1.958, "formation_energy_ev_per_atom": -3.399, "static_dielectric_constant": 18.105, "refractive_index": 2.054, "tauc_gap_ev": 4.316, "bulk_modulus_gpa": 113.202, "shear_modulus_gpa": 43.35, "electronic_dielectric_constant": 4.056, "hse06_gap_between_levels_at_gamma_ev": 4.419, "failures": [], "structure_from_the_learned_potential": {"cubic_cell_side_angstrom": 10.673, "positions_angstrom": {"Al": [[3.393, 7.55, 0.53], [9.185, 1.89, 10.303], [8.77, 6.77, 9.451], [6.459, 0.918, 1.492], [5.082, 1.94, 4.061], [10.429, 4.337, 10.627], [4.994, 4.855, 2.675], [1.964, 8.879, 2.937], [7.985, 2.11, 4.195], [9.75, 9.707, 8.56], [7.183, 3.39, 1.059], [6.212, 7.074, 4.651]], "Hf": [[5.781, 6.22, 9.547], [6.168, 1.238, 6.787], [0.266, 8.014, 0.277], [2.297, 3.787, 2.769], [10.562, 4.452, 4.659], [0.205, 9.947, 5.416], [8.339, 5.983, 1.728], [4.049, 9.545, 5.606], [1.946, 8.629, 7.958], [9.695, 2.479, 7.242], [0.791, 5.695, 7.758]], "O": [[5.457, 0.819, 8.841], [5.085, 2.079, 0.723], [5.057, 0.701, 2.778], [6.244, 2.768, 5.198], [9.494, 5.899, 8.031], [2.77, 0.674, 10.347], [4.258, 3.371, 3.42], [5.45, 5.362, 7.896], [0.361, 4.026, 6.652], [3.339, 9.738, 2.047], [9.953, 6.083, 0.043], [4.894, 6.119, 3.859], [4.437, 0.864, 5.348], [3.682, 9.691, 7.734], [5.836, 9.87, 6.63], [2.366, 1.782, 2.123], [9.761, 5.498, 3.133], [1.127, 7.161, 9.197], [1.19, 10.524, 3.664], [4.732, 7.473, 5.977], [10.495, 0.929, 6.392], [7.424, 6.957, 8.194], [3.165, 8.212, 4.156], [7.323, 0.558, 4.927], [7.57, 1.722, 0.249], [6.593, 4.831, 2.005], [7.16, 10.036, 2.269], [0.593, 2.886, 3.539], [3.549, 3.313, 9.7], [3.176, 8.744, 9.94], [7.608, 7.142, 3.409], [2.06, 9.593, 6.052], [9.298, 8.428, 9.737], [1.823, 5.153, 4.178], [0.687, 8.061, 3.951], [6.919, 5.469, 5.668], [3.763, 6.184, 10.07], [9.935, 0.719, 9.212], [9.801, 6.307, 5.495], [2.125, 6.867, 6.744], [7.046, 2.315, 2.645], [5.338, 10.268, 0.549], [5.719, 8.892, 4.063], [1.238, 4.2, 1.038], [8.109, 9.904, 7.891], [5.174, 2.867, 7.564], [3.847, 4.797, 5.867], [0.642, 9.952, 1.228], [8.856, 4.036, 0.983], [9.616, 7.751, 1.886], [10.548, 1.704, 0.812], [3.597, 4.898, 1.567], [9.199, 9.16, 4.463], [9.727, 3.258, 9.309], [1.917, 7.588, 1.49], [10.602, 8.886, 7.19], [7.45, 7.945, 5.887], [6.277, 4.064, 10.145], [9.045, 3.15, 5.227], [9.368, 1.122, 3.397], [4.958, 7.657, 1.346], [7.83, 2.051, 7.476], [1.244, 4.602, 9.333], [7.45, 6.52, 10.647], [0.816, 9.61, 9.397], [5.685, 8.401, 9.109]], "Ti": [[6.873, 8.743, 7.581], [8.248, 6.369, 6.509], [4.568, 9.85, 9.397], [5.171, 9.22, 2.181], [0.281, 1.192, 2.697], [9.738, 7.426, 3.735], [5.436, 4.326, 6.412], [0.949, 0.398, 10.515], [7.485, 9.665, 4.019], [3.381, 6.523, 5.166], [2.726, 4.643, 10.492], [3.681, 0.882, 1.32], [5.229, 2.65, 9.521]]}}, "structure_relaxed_by_dft": {"cubic_cell_side_angstrom": 10.639, "positions_angstrom": {"Al": [[3.359, 7.512, 0.528], [9.159, 1.908, 10.251], [8.727, 6.765, 9.435], [6.466, 0.884, 1.484], [5.09, 1.931, 4.043], [10.39, 4.348, 10.595], [4.969, 4.833, 2.672], [1.966, 8.836, 2.943], [7.963, 2.108, 4.194], [9.708, 9.708, 8.51], [7.151, 3.364, 1.058], [6.184, 7.034, 4.664]], "Hf": [[5.752, 6.218, 9.529], [6.182, 1.211, 6.775], [0.255, 8.025, 0.267], [2.287, 3.763, 2.747], [10.541, 4.421, 4.655], [0.211, 9.929, 5.391], [8.304, 5.957, 1.738], [4.041, 9.51, 5.59], [1.936, 8.616, 7.925], [9.678, 2.488, 7.246], [0.777, 5.701, 7.714]], "O": [[5.461, 0.809, 8.823], [5.091, 2.058, 0.718], [5.043, 0.676, 2.771], [6.247, 2.756, 5.182], [9.448, 5.881, 8.024], [2.83, 0.601, 10.28], [4.235, 3.342, 3.406], [5.437, 5.316, 7.884], [0.386, 4.01, 6.64], [3.331, 9.688, 2.027], [9.913, 6.092, 0.056], [4.876, 6.081, 3.865], [4.452, 0.854, 5.328], [3.685, 9.668, 7.707], [5.824, 9.818, 6.601], [2.335, 1.773, 2.033], [9.743, 5.483, 3.131], [1.097, 7.156, 9.163], [1.199, 10.483, 3.625], [4.727, 7.437, 5.963], [10.452, 0.936, 6.364], [7.386, 6.929, 8.174], [3.166, 8.192, 4.147], [7.328, 0.551, 4.939], [7.566, 1.701, 0.259], [6.564, 4.806, 2.001], [7.159, 9.987, 2.275], [0.602, 2.86, 3.525], [3.508, 3.263, 9.668], [3.136, 8.693, 9.898], [7.583, 7.1, 3.419], [2.059, 9.609, 6.049], [9.258, 8.431, 9.694], [1.838, 5.141, 4.164], [0.696, 8.038, 3.979], [6.886, 5.444, 5.659], [3.726, 6.162, 10.018], [9.916, 0.763, 9.132], [9.792, 6.272, 5.511], [2.123, 6.872, 6.712], [7.009, 2.291, 2.65], [5.345, 10.214, 0.559], [5.708, 8.845, 4.054], [1.225, 4.221, 1.037], [8.063, 9.914, 7.853], [5.132, 2.826, 7.525], [3.8, 4.781, 5.884], [0.619, 9.968, 1.197], [8.823, 4.025, 0.98], [9.581, 7.75, 1.892], [10.529, 1.729, 0.773], [3.587, 4.884, 1.553], [9.176, 9.127, 4.46], [9.689, 3.288, 9.275], [1.888, 7.57, 1.493], [10.555, 8.861, 7.153], [7.432, 7.908, 5.878], [6.257, 4.037, 10.112], [9.02, 3.151, 5.214], [9.338, 1.118, 3.373], [4.929, 7.601, 1.335], [7.798, 2.108, 7.475], [1.235, 4.608, 9.295], [7.413, 6.518, 10.628], [0.807, 9.617, 9.346], [5.635, 8.364, 9.083]], "Ti": [[6.845, 8.713, 7.576], [8.227, 6.33, 6.504], [4.51, 9.839, 9.37], [5.155, 9.164, 2.18], [0.283, 1.174, 2.651], [9.72, 7.397, 3.714], [5.404, 4.297, 6.396], [0.982, 0.436, 10.454], [7.468, 9.621, 4.026], [3.346, 6.476, 5.15], [2.706, 4.625, 10.445], [3.701, 0.876, 1.31], [5.205, 2.647, 9.466]]}}, "run_times": ["melt and quench on the learned potential PET-MAD-S 1.6 (with VASP's single points, to correct its pressure), 6 runs (97 to 102 atoms): 3,248 to 3,753 s each on 4 vCPUs (Intel Xeon).", "r²SCAN+rVV10 relaxation in VASP, 6 runs (97 to 102 atoms): 338 to 1,537 s each on 16 vCPUs (AMD EPYC, Intel Xeon).", "r²SCAN response to a field in VASP, 4 runs (97 to 102 atoms): 1,204 to 1,875 s each on 16 vCPUs (AMD EPYC, Intel Xeon).", "r²SCAN+rVV10 force constants in VASP, 4 runs (97 to 102 atoms): 550 to 913 s each on 16 vCPUs (AMD EPYC).", "r²SCAN+rVV10 elastic constants in VASP, 6 runs (97 to 102 atoms): 938 to 2,250 s each on 16 vCPUs (AMD EPYC, Intel Xeon).", "HSE06 levels in VASP, 4 runs (97 to 102 atoms): 154 to 289 s each on 16 vCPUs (AMD EPYC, Intel Xeon).", "r²SCAN optical spectrum in VASP, 4 runs (97 to 102 atoms): 454 to 847 s each on 16 vCPUs (AMD EPYC, Intel Xeon)."]}